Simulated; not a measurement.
{"formula": "NaTlBeF4", "space_group": "P2_1/m", "property": "spin–orbit splittings at the band edges", "method": {"name": "r²SCAN with spin–orbit coupling", "program": "dft", "known_error": "In our tests on 11 semiconductors with no atom heavier than tellurium, r²SCAN's split-off energies were typically 5% under the measured ones (in Carrier and Wei, arXiv:cond-mat/0403409), while its gaps are usually too narrow, and its spin splittings have had only one test against measurement (Sakano et al., arXiv:1205.3005)."}, "notes": ["The bands, and so the gap, were made self-consistent with spin–orbit coupling, with no atom moved.", "The crystal has an inversion, which with time reversal keeps every level twofold, so no band's spins are split.", "Coordinates of k are in the reciprocal axes of the conventional cell.", "The remaining notes are on the crystal's structure and ground state.", "Without spin–orbit coupling, the gap in r²SCAN+rVV10 of a halide of Tl or Pb is typically about 10% too narrow.", "With spin–orbit coupling a gap in r²SCAN+rVV10 is usually too narrow, so it needn't be nearer the real one than the gap without."], "values": {"r²SCAN_gap_without_the_coupling_eV": 5.24, "r²SCAN_gap_with_the_coupling_eV": 4.96, "valence_top_at": "near k = (0, 0.38, 0.49)", "conduction_bottom_at": "near k = (0.5, 0.38, −0.5)", "valence_spin_splitting_meV": 0, "valence_spin_splitting_coefficient_α_eV_Å": 0, "conduction_spin_splitting_meV": 0, "conduction_spin_splitting_coefficient_α_eV_Å": 0}, "structure": {"cell": {"a": 4.958, "b": 5.361, "c": 7.309, "beta": 100.31}, "sites": [["Na", "2e", 0.1893, 0.25, 0.4777], ["Tl", "2e", 0.7889, 0.25, 0.885], ["Be", "2e", 0.6642, 0.25, 0.3147], ["F", "2e", 0.3721, 0.25, 0.2024], ["F", "2e", 0.6499, 0.25, 0.5273], ["F", "4f", 0.168, 0.5166, 0.718]], "relaxed_in": "r²SCAN+rVV10", "starting_structure": "a calculated one from the Alexandria database"}, "ground_state": {"method": "r²SCAN+rVV10", "program": "dft", "energy_above_hull_meV_per_atom": 14, "magnetic_order": "none"}, "notes_on_the_results": {"notes": ["Without the coupling, neither edge is a threefold level that lies clear of the other bands, so no split-off energy is given."]}, "run_times": {"this_property": ["r²SCAN single point, 2 runs (14 atoms): 17 s (60 k-points) and 31 s (192 k-points) on 4 vCPUs (Intel Xeon).", "r²SCAN single point with band energies (14 atoms, 60 k-points, bands at 128 k-points): 6 s on 16 vCPUs (Intel Xeon).", "r²SCAN single point with band energies, 2 runs (14 atoms, 60 k-points): 14 s (bands at 25 k-points) and 16 s (bands at 15 k-points) on 4 vCPUs (Intel Xeon).", "r²SCAN+SOC single point with band energies (14 atoms, 60 k-points, with a search for the band edges over many further k-points): 21 s on 16 vCPUs (Intel Xeon).", "Together these used 12 vCPU-minutes."]}}